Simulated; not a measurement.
{"formula": "BaCu2BS4", "space_group": "I-42m", "property": "magnetic ground state among collinear orders", "method": {"name": "r²SCAN", "program": "dft", "known_error": "On metals with no moment on V to Ni or in an f shell in our tests, it told rightly whether a magnet has a net moment or is an antiferromagnet in 4 of 7, gave moments to 7 of 18 that have no magnetic order, and made weak magnets' moments several times too large. Its competing phases and elements may have used any of our builds. Put on one zero, their energies agreed within 0.13 meV per atom in nine of ten, but about one magnetic run in fifty ended in another state."}, "notes": ["The moments are spins alone, and a site's is that within a sphere whose radius is about 0.4 of its atom's shortest bond."], "caution": "Some of these results are doubtful; see the notes after them.", "values": {"magnetic_order": "ferromagnetic", "kind_of_order_is_decided_in_this_method": false, "net_moment_μB_per_formula_unit": 0.58, "magnetisation_T": 0.045, "site_moments_μB": {"Cu": 0.14, "S": 0.04}, "spin_polarisation_at_fermi_level_percent": -7, "list_of_orders": [{"order": "parallel spins", "energy_meV_per_magnetic_atom": 0}, {"order": "no moments", "energy_meV_per_magnetic_atom": 0.1}]}, "structure": {"cell": {"a": 6.15, "c": 7.917}, "sites": [["Ba", "2a", 0, 0, 0], ["Cu", "4d", 0, 0.5, 0.25], ["B", "2b", 0, 0, 0.5], ["S", "8i", 0.1796, 0.1796, 0.3562]], "relaxed_in": "r²SCAN", "starting_structure": "a calculated one from the Alexandria database"}, "ground_state": {"method": "r²SCAN", "program": "dft", "energy_above_hull_meV_per_atom": 85}, "notes_on_the_results": {"notes": ["By their coarse meshes of k-points, the list's energies can be several meV off.", "The polarisation is averaged over about 0.1 eV, and is negative since it favours the minority spin.", "The magnetic order is undecided, since the lowest states are too close to rank with confidence. One of them has no moments, and the values are for another. DFT often gives a metal weak moments that the real one lacks, so this one's may not be real.", "No state is clearly lower than this one, of those found from nine collinear starts. The list's distances and energies, per Cu, are from rougher runs with fewer k-points, on the structure relaxed from parallel spins. With the full k-points, and relaxed only where that promised a gain, the best other state lies 2.5 meV per Cu higher. One rougher run, whose opposed spins are slight within the atomic spheres, ended level with parallel spins, and isn't counted among the other states.", "It isn't a half-metal: the majority spin has a gap of 2.03 eV, but the Fermi level lies 0.30 eV below it."]}}